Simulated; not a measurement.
{"formula": "LiAgV2O4F4", "space_group": "P2/c", "property": "large polarons", "method": {"name": "r²SCAN, by Fröhlich's model and Feynman's solution of it, from the band masses, the Born charges and the vibrations at Γ", "program": "dft", "known_error": "In our tests on six simple semiconductors and halides, the electrons' coupling lay within 20% of the value that follows from measurements in five (listed by Devreese, arXiv:cond-mat/0004497) and was half of it in CuCl (whose measured phonon we took from memory), and holes, edges of d or f bands and compounds of Pb, Bi or Po weren't tested."}, "notes": ["Masses are in electron masses, at the polar phonons' energy from each band edge, and α is the Fröhlich coupling. The model leaves out short-range forces, which can trap a carrier whatever its α.", "Here k is in the reciprocal vectors of the cell that is given.", "The remaining notes are on the crystal's structure and ground state.", "r²SCAN puts Cu's and Ag's filled d levels too high, so such a compound's gap is typically 0.8 to 1.5 eV too narrow, and can close."], "values": {"electron_frohlich_coupling": null, "electron_polaron_binding_meV": null, "electron_polaron_mass_m_e": null, "hole_frohlich_coupling": null, "hole_polaron_binding_meV": null, "hole_polaron_mass_m_e": null, "mean_longitudinal_polar_phonon_meV": 61}, "structure": {"cell": {"a": 9.859, "b": 5.718, "c": 4.856, "beta": 91.04}, "sites": [["Li", "2e", 0, 0.162, 0.25], ["Ag", "2f", 0.5, 0.1863, 0.25], ["V", "4g", 0.2477, 0.3312, 0.7483], ["O", "4g", 0.3255, 0.4057, 0.4394], ["O", "4g", 0.3514, 0.1404, 0.8755], ["F", "4g", 0.1147, 0.1408, 0.5987], ["F", "4g", 0.1237, 0.3753, 0.0502]], "relaxed_in": "r²SCAN", "starting_structure": "a measured one from the Crystallography Open Database"}, "ground_state": {"method": "r²SCAN", "program": "dft", "energy_above_hull_meV_per_atom": 0, "magnetic_order": "none"}, "notes_on_the_results": {"notes": ["ε∞ is 4.40 and ε₀ is 12.0, and 1/ε∞ − 1/ε₀, as a mean over directions, is 0.142. The longitudinal polar modes that screen most lie between 32 and 99 meV. One mean stands for them only roughly.", "Electrons, at a point near k = (0.33, 0.5, −0.17): the conductivity mass is 16, and α uses ⟨√m⟩² = 18. Summed over the polar modes, α is 9.29, and with a mean phonon of 61 meV the length √(ħ/2mω) is 1.9 Å. The polaron is bound by 730 meV, and its mass is 1600. By direction and band, the masses run from about 12 to 35 or more, so one mass stands for them only roughly. The polaron's binding and mass are unsure, since so strongly coupled a carrier may well trap itself and hop, which a large polaron's model doesn't describe. None of these numbers for the electrons counts as a value, since in r²SCAN another valley at a point near k = (0.5, 0.24, 0), or a flat stretch of the band, lies within 0.05 eV of their edge, and the model leaves that out.", "Holes, at a point near k = (0.06, 0.3, 0.08): the conductivity mass is 18, and α uses ⟨√m⟩² = 22. Summed over the polar modes, α is 10.41, and with a mean phonon of 61 meV the length √(ħ/2mω) is 1.7 Å. The polaron is bound by 876 meV, and its mass is 3700. By direction and band, the masses run from about 13 to 65 or more, so one mass stands for them only roughly. The polaron's binding and mass are unsure, since so strongly coupled a carrier may well trap itself and hop, which a large polaron's model doesn't describe. None of these numbers for the holes counts as a value, since in r²SCAN another valley at a point near k = (0.4, 0.01, 0.4), or a flat stretch of the band, lies within 0.05 eV of their edge, and the model leaves that out."]}, "run_times": {"this_property": ["r²SCAN DFPT Γ-point phonons, permittivity and Born charges with their ground state (24 atoms, 60 k-points, further k-points of its own for the field's response): 49 s on 16 vCPUs (AMD EPYC).", "r²SCAN single point with band energies, 2 runs (24 atoms, 36 k-points): 9 s (bands at 196 k-points) and 39 s (bands at 393 k-points) on 16 vCPUs.", "r²SCAN single point with band energies, 6 runs (24 atoms, 36 k-points): from 15 s (bands at 1 k-point) to 20 s (bands at 15 k-points) on 4 vCPUs (Intel Xeon), summing to 1.8 min.", "Together these used 33 vCPU-minutes."]}}